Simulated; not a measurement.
{"formula": "AlNbO4", "space_group": "C2/m", "property": "point defect", "of": {"defect": "interstitial Nb"}, "method": {"name": "HSE06 supercell at one k-point, with the atoms held where r²SCAN left them after a search in PBEsol, and corrected for its size", "program": "VASP 6.6.1, with our DFT code for the band gap and the permittivities, and pydefect 0.10.1 for the correction", "known_error": "This sort of defect wasn't checked systematically, but donors' levels deeper than 0.1 eV were 0.3 eV from measured ones on average, and anion vacancies' 0.5 eV."}, "notes": ["Charges from +5 to −1 were calculated, in a supercell of 96 atoms whose images lie 9.9 Å apart. There, at one mean-value k-point, away from Γ, VASP relaxed twelve defect structures with PBEsol, and then, with r²SCAN, the best at each charge that the defect held. A relaxation stops, often at its first step in the second functional, once it is predicted to gain under 4 meV more in the first or 8 meV in the second, and that gain is counted. One that runs out of steps may have up to 50 meV left. The size correction (after Kumagai and Oba) uses a static permittivity of 9.6 to 15.5 by axis.", "Each charge's spin was chosen in PBEsol, at a k-point that splits degenerate levels, so a higher one may be the true one. Only its likeliest places were calculated, so a lower one may have been missed. Only the nearest neighbours are listed, so longer bonds may be left out.", "In such a compound of Nb, HSE06's gap may be too wide as well as too narrow, and the levels' depths err with it.", "The remaining notes are on the crystal's structure and ground state.", "In a wide-gap oxide of Ti, V, Nb, Ta, Mo or W, the gap in r²SCAN is typically 0 to 15% below the measured edge of absorption, by our tests."], "caution": "Some of these results are doubtful; see the notes after them.", "values": {"host_band_gap_eV": 5.12, "stable_charges": [5, 4, 3, 2, 1, 0, -1], "transition_levels": [{"charges": "+5/+4", "above_valence_band_eV": 1.77, "below_conduction_band_eV": 3.35}, {"charges": "+4/+3", "above_valence_band_eV": 2.33, "below_conduction_band_eV": 2.78}, {"charges": "+3/+2", "above_valence_band_eV": 3.45, "below_conduction_band_eV": 1.67}, {"charges": "+2/+1", "above_valence_band_eV": 3.78, "below_conduction_band_eV": 1.33}, {"charges": "+1/0", "above_valence_band_eV": 4.25, "below_conduction_band_eV": 0.86}, {"charges": "0/-1", "above_valence_band_eV": 4.55, "below_conduction_band_eV": 0.56}]}, "structure": {"cell": {"a": 12.135, "b": 3.766, "c": 6.482, "beta": 107.77}, "sites": [["Al", "4i", 0.2021, 0, 0.3235], ["Nb", "4i", 0.1047, 0, 0.7369], ["O", "4i", 0.0572, 0, 0.3624], ["O", "4i", 0.1409, 0, 0.0265], ["O", "4i", 0.2631, 0, 0.6418], ["O", "4i", 0.3575, 0, 0.2964]], "relaxed_in": "r²SCAN", "starting_structure": "a calculated one from the Materials Project"}, "ground_state": {"method": "r²SCAN", "program": "our DFT code", "energy_above_hull_meV_per_atom": 0, "magnetic_order": "none"}, "notes_on_the_results": {"notes": ["VASP then ran HSE06 on seven of the defect's structures and on the perfect cell, with the atoms held. Those are the states that were stable in r²SCAN or might become so, and the hybrid hasn't tested any other charge. The valence-band top is the perfect cell's highest level, moved by r²SCAN's step from its k-point to the true top, and the gap of 5.1 eV is HSE06's by our DFT code.", "As the Fermi level rises through the gap, the defect's charge goes from +5 to +4, then +3, then +2, then +1, then 0, then −1. (+5/+4) lies 1.77 eV above the valence-band top and 3.35 eV below the conduction-band bottom. (+4/+3) lies 2.33 eV above the valence-band top and 2.78 eV below the conduction-band bottom. (+3/+2) lies 3.45 eV above the valence-band top and 1.67 eV below the conduction-band bottom. (+2/+1) lies 3.78 eV above the valence-band top and 1.33 eV below the conduction-band bottom. (+1/0) lies 4.25 eV above the valence-band top and 0.86 eV below the conduction-band bottom. (0/−1) lies 4.55 eV above the valence-band top and 0.56 eV below the conduction-band bottom.", "Counting from the valence-band top, the study from r²SCAN's energies, in the same gap, has (+5/+4) at 1.90 eV; (+4/+3) at 2.33 eV; (+3/+2) at 3.40 eV; (+2/+1) at 3.64 eV; (+1/0) at 4.16 eV; (0/−1) at 4.56 eV.", "At a charge of +3, with two unpaired electrons and 83% of the atoms' spin on one Nb, it has 7 O at 2.17 to 2.30 Å. At a charge of +2, with one unpaired electron and 73% of the atoms' spin on one Nb, it has 7 O at 2.20 to 2.34 Å. At a charge of +4, with one unpaired electron and 87% of the atoms' spin on one Nb, it has 7 O at 2.10 to 2.31 Å. At a charge of +1, it has 4 O at 2.11 to 2.21 Å. At a charge of +5, it has 7 O at 2.01 to 2.37 Å.", "Where Nb has a partly filled d or f shell, its levels are less sure, since its structures and spins are r²SCAN's, and a hybrid too can misplace such a shell. At a charge of +5 the correction for the cell's size is 4.1 eV. It takes the charge as a point, and hasn't been tested here at so high a charge, so what rests on that state is less sure than usual."]}, "run_times": {"this_property": ["Our DFT code, r²SCAN single point (12 atoms, 72 k-points): 6 s on 4 vCPUs (AMD EPYC).", "Our DFT code, HSE06 single point with band energies (12 atoms, 36 k-points, bands at 6 k-points): 28 s on 16 vCPUs (AMD EPYC).", "Our DFT code, r²SCAN single point with band energies (12 atoms, 128 k-points, bands at 4 k-points): 8 s on 4 vCPUs (AMD EPYC).", "Our DFT code, r²SCAN DFPT Γ-point phonons, permittivity and Born charges with their ground state (12 atoms, 72 k-points, further k-points of its own for the field's response): 14 s on 16 vCPUs (AMD EPYC).", "pydefect, finite-size charge corrections, 22 runs: 2 to 3 s each on 4 vCPUs, summing to 55 s.", "Its runs, timed or not, include those on the perfect crystal, and the semilocal search for the defect's structures."]}}